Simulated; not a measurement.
{"formula": "ReO2F3", "space_group": "P2_1/c", "property": "surface energy and band edges", "of": {"face": "(1 0 -4)", "termination": "O0.5F0.5 (out of ReO2F2), with Re0.5O0.5F0.5 (out of ReO2F2) at 1.19 Å, half a plane of F at 1.41 Å, half a plane of F at 2.51 Å, Re0.5O1.5F1.5 (out of ReO2F2) at 2.79 Å, ReO1.5F1.5 (out of ReO2F2) at 4.01 Å and F at 4.25 Å beneath it as cut"}, "method": {"name": "r²SCAN+rVV10 on a slab, with HSE06 for the band edges that are marked so", "program": "dft", "known_error": "In our tests on ten faces, ionisation energies were on average 0.4 eV off in HSE06 and 0.8 in r²SCAN, and up to 1.1 and 1.7 too low (MgO), and seven faces' affinities 0.3 and 0.4 eV off on average, and up to 0.9 and 1.2; the surface energy is untested."}, "notes": ["Layers, chains or molecules can stay where the learned potential left them, with forces under the limit, so the outer atoms' moves are unsure.", "The cut isn't flat, but goes round some atoms.", "The cut breaks no bond between nearest neighbours.", "The slab is bare and stoichiometric. A learned potential (PET-OMat) chose its cut and starting positions, from which r²SCAN+rVV10 relaxed it, with its middle held. A reconstruction may have been missed.", "The remaining notes are on the crystal's structure and ground state.", "The gap of a halide in r²SCAN+rVV10 is typically 25 to 35% too narrow, by our tests.", "With spin–orbit coupling a gap in r²SCAN+rVV10 is usually too narrow, so it needn't be nearer the real one than the gap without."], "values": {"surface_energy_J_per_m2": 0.17, "ionisation_energy_eV": 9.51, "electron_affinity_eV": 5.41, "ionisation_energy_hse06_eV": 10.38, "electron_affinity_hse06_eV": 5.09, "gap_at_face_eV": 4.1, "tensile_surface_stress_averaged_over_directions_N_per_m": 0.0, "outer_atoms_move_out_from_slab_middle_A": {"O": -0.03, "F": 0.01}}, "structure": {"cell": {"a": 5.363, "b": 4.817, "c": 12.336, "beta": 99.04}, "sites": [["Re", "4e", 0.1813, 0.2208, 0.3682], ["O", "4e", 0.2444, 0.0882, 0.9826], ["O", "4e", 0.3432, 0.5716, 0.9024], ["F", "4e", 0.0445, 0.0408, 0.2125], ["F", "4e", 0.1332, 0.6002, 0.1098], ["F", "4e", 0.4038, 0.1199, 0.7883]], "relaxed_in": "r²SCAN+rVV10", "starting_structure": "a calculated one from the Materials Project", "slab": {"atoms": 144, "thickness_A": 17.0, "surface_cell": {"a": 4.82, "b": 23.0, "gamma": 90.0}}}, "ground_state": {"method": "r²SCAN+rVV10", "program": "dft", "energy_above_hull_meV_per_atom": 0, "magnetic_order": "none"}, "notes_on_the_results": {"notes": ["The values leave out spin–orbit coupling, which takes the crystal's gap from 4.10 to 3.94 eV, and can move both band edges.", "Another cut of this face gives 0.17 J/m²."]}, "run_times": {"this_property": ["The learned potential PET-OMat, first guess at the structure, which DFT may not use (24 atoms): 14 s on 4 vCPUs (AMD EPYC).", "The learned potential PET-OMat, screening and relaxations of candidate slabs, 4 runs: from 87 s (at most 128 atoms, 1 face) to 13 min (at most 128 atoms, 14 faces) on 16 vCPUs (AMD EPYC), summing to 29 min.", "r²SCAN+rVV10 relaxation in a fixed cell, 8 runs (cell with vacuum): from 9 s (24 atoms, 12 k-points, 5 steps) to 78 s (96 atoms, 4 k-points, 7 steps) on 16 vCPUs (AMD EPYC), summing to 5.2 min.", "r²SCAN+rVV10 single point, 11 runs: from 5 s (24 atoms, 20 k-points, cell with vacuum) to 57 s (96 atoms, 5 k-points, cell with vacuum) on 16 vCPUs, summing to 4.6 min.", "r²SCAN+rVV10 single point, 4 runs: from 17 s (24 atoms, 9 k-points, cell with vacuum) to 34 s (48 atoms, 3 k-points, cell with vacuum) on 4 vCPUs (Intel Xeon), summing to 92 s.", "r²SCAN+rVV10 single point with band energies, 4 runs (cell with vacuum): from 33 s (48 atoms, 20 k-points, bands at 38 k-points) to 2.1 min (144 atoms, 5 k-points, bands at 14 k-points) on 16 vCPUs (AMD EPYC), summing to 4.8 min.", "r²SCAN+rVV10 single point with band energies, 2 runs (24 atoms, bands at 1 k-point): 18 s (18 k-points) and 23 s (24 k-points) on 4 vCPUs (Intel Xeon).", "HSE06 single point with band energies (24 atoms, 18 k-points, bands at 5 k-points): 24 s on 16 vCPUs (AMD EPYC).", "HSE06 single point, 4 runs (cell with vacuum): from 13 s (24 atoms, 9 k-points) to 4.1 min (96 atoms, 3 k-points) on 16 vCPUs, summing to 8.1 min.", "Together these used 14 vCPU-hours.", "These runs were for 4 cuts of its faces together."]}}